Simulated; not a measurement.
{"material": "PtSb on ZnO(000-1)", "family": "contacts to zinc oxide and gallium oxide", "design": {"semiconductor": "ZnO", "face": "(000-1)", "contact": "PtSb"}, "name": "PtSb on ZnO(000-1)", "semiconductor": "ZnO", "semiconductor_face": "(000-1)", "contact": "PtSb", "contact_structure": "relaxed from COD 1538731", "contact_space_group": "P6_3/mmc", "spin": "none, so any magnetic order is left out", "terminating_element": null, "segregated_element": null, "method": "Periodic cells of alternating semiconductor and contact, each with two interfaces and its own orientation of the contact, which takes the strain. The learned potential PET-MAD chose each cell's endings and arrangement. Our DFT code then relaxed all but the semiconductor's middle in r²SCAN (PAW, 480 eV). A barrier joins r²SCAN's Fermi level to the bulk's HSE06 band edges through the electrostatic potential in that middle, with spin–orbit coupling in the valence edge. It is the named face's, and the interface energy is the mean of that face's and the opposite one's. The interface energy is against the bulk semiconductor and the strained contact, whose strain energy is the learned potential's, at the chemical potentials given, which are in the middle of any range that is left free, and against the pure element for any added atoms. That with no reservoir has each cell at the potentials that favour it least, of those that the two crystals allow. A relaxation has settled once its forces are under 0.12 eV/Å and the next step promises under 0.03 eV, or once they are under 0.35 eV/Å and two steps have gained under 0.03 eV.", "check_against_measurements": {"summary": "This method failed its comparison with measurements on such contacts. Against published electron barriers of 28 contacts on ZnO and β-Ga₂O₃, it was 0.57 eV off (root mean square), and 0.28 eV too low on average. The difference between two contacts was 0.75 eV off, which is worse than the 0.25 eV of predicting none, as it makes barriers vary with the metal far more than measured ones do. Compounds and interface energies are unchecked. That comparison came before the search was made to favour stoichiometric faces, and a rerun of most of its cases was still worse than predicting none. The calculated gaps of ZnO and β-Ga₂O₃ are only 2.50 and 4.19 eV, against a measured 3.35 (as quoted in Allen's thesis, University of Canterbury, 2008) and 4.88 (as quoted by Mock et al., Physical Review B 96, 245205, 2017), so hole barriers are probably too low. So these values are this method's, and aren't known to be a real contact's.", "properties": {}}, "notes": ["on this polar face the barrier is rough, as the potential's slope in the semiconductor's middle is followed in a straight line to the face", "every interface is clean and at 0 K; the search lets the outer 3 to 4 Å of each crystal mix, which for a reactive metal can take up most or all of the contact, as that may be only 11 Å thick", "the search is short and can miss the lowest arrangement, and the barriers have no image lowering or band bending", "the k-mesh is shifted to leave out the zone's centre, so states at a band's very edge aren't sampled; a negative barrier means that the Fermi level lies in the band, and its size is rough", "VASP supplied the band edges' small steps from the k-mesh to the true extrema, and the spin–orbit shift", "in choosing the cells, any more or less O than a stoichiometric face has was priced at whichever end of the semiconductor's range of chemical potentials favours it least", "the search could add or remove outer atoms, so the element that meets the contact needn't be the one that usually ends this face"], "electron_barrier_eV": 0.53, "hole_barrier_eV": 1.97, "hse06_band_gap_eV": 2.5, "interface_energy_J_per_m2": 1.19, "interface_energy_with_no_reservoir_J_per_m2": 1.29, "values_are": "means over the cells", "cells_without_a_result": 0, "barrier_standard_error_eV": 0.19, "barrier_standard_error_is": "from the 0.27 eV by which such a contact's cells usually scatter", "chemical_potentials_against_the_elements_eV": {"Zn": -1.64, "O": -1.64, "Pt": -0.43, "Sb": -0.43}, "cells": [{"contact_face": "(0001)", "contact_strains_percent": [2.5, 2.5], "area_angstrom2": 63.6, "formula": "O63Pt24Sb28Zn63", "electron_barrier_eV": 0.47, "hole_barrier_eV": 2.03, "interface_energy_J_per_m2": 1.07, "rough_electron_barrier_at_the_opposite_face_eV": -0.34, "k_mesh": [4, 4, 1], "largest_force_eV_per_angstrom": 0.047, "relaxation_settled": true, "thickest_mixed_layer_angstrom": 0.0, "contact_atoms": 52, "contact_atoms_over_3.6_angstrom_from_the_semiconductors": 39, "structure_from_the_learned_potential": {"lattice_angstrom": [[6.478, 5.61, 0.0], [-8.097, 2.805, 0.0], [3.066, -1.754, 42.033]], "species": ["Sb", "Sb", "Sb", "Sb", "Pt", "Pt", "Pt", "Pt", "Sb", "Sb", "Sb", "Sb", "Zn", "Zn", "Zn", "Zn", "O", "Zn", "Zn", "O", "O", "Zn", "O", "O", "O", "O", "Zn", "Zn", "Zn", "Zn", "Zn", "Zn", "Zn", "O", "O", "O", "O", "O", "O", "O", "Zn", "Zn", "Zn", "Zn", "Zn", "Zn", "Zn", "O", "O", "O", "O", "O", "O", "O", "Zn", "Zn", "Zn", "Zn", "Zn", "Zn", "Zn", "O", "O", "O", "O", "O", "O", "O", "Zn", "Zn", "Zn", "Zn", "Zn", "Zn", "Zn", "O", "O", "O", "O", "O", "O", "O", "Zn", "Zn", "Zn", "Zn", "Zn", "Zn", "Zn", "O", "O", "O", "O", "O", "O", "O", "Zn", "Zn", "Zn", "Zn", "Zn", "Zn", "Zn", "O", "O", "O", "O", "O", "O", "O", "Zn", "Zn", "Zn", "Zn", "Zn", "Zn", "Zn", "O", "O", "O", "O", "O", "O", "O", "Zn", "Zn", "Zn", "Zn", "Zn", "Zn", "Zn", "O", "O", "O", "O", "O", "O", "O", "Sb", "Sb", "Sb", "Sb", "Pt", "Pt", "Pt", "Pt", "Sb", "Sb", "Sb", "Sb", "Pt", "Pt", "Pt", "Pt", "Sb", "Sb", "Sb", "Sb", "Pt", "Pt", "Pt", "Pt", "Sb", "Sb", "Sb", "Sb", "Pt", "Pt", "Pt", "Pt", "Sb", "Sb", "Sb", "Sb", "Pt", "Pt", "Pt", "Pt"], "cartesian_positions_angstrom": [[-1.892, 1.031, -15.777], [-2.661, 5.201, -15.692], [1.374, 3.864, -15.676], [-5.963, 2.402, -15.668], [0.527, 1.541, -14.457], [3.856, 4.28, -14.43], [-3.568, 2.905, -14.37], [-0.192, 5.686, -13.924], [-1.884, 7.693, -13.254], [-1.161, 3.258, -13.26], [2.378, 6.136, -13.212], [-5.195, 4.844, -13.216], [-1.677, 8.369, -10.726], [3.191, 5.693, -10.728], [-1.556, 2.817, -10.723], [1.695, 2.798, -10.778], [-1.639, 0.957, -10.092], [-0.004, 5.608, -11.098], [-4.896, 2.832, -10.485], [-6.557, 3.74, -10.103], [3.262, 3.822, -10.096], [-3.244, 5.615, -10.448], [0.11, 3.79, -10.184], [-3.225, 3.719, -10.098], [-1.563, 6.464, -10.118], [1.504, 6.565, -10.1], [-1.622, 0.942, -8.092], [0.031, 3.77, -8.186], [-6.512, 3.757, -8.082], [3.227, 3.778, -8.075], [-1.576, 6.533, -8.113], [-3.218, 3.727, -8.049], [1.58, 6.532, -8.107], [-3.237, 5.621, -7.549], [-4.87, 2.816, -7.538], [-0.0, 5.592, -7.476], [-1.576, 2.822, -7.535], [-0.013, -0.016, -7.516], [1.622, 2.818, -7.521], [3.224, 5.645, -7.507], [-4.862, 2.808, -5.524], [-3.239, 5.615, -5.528], [-1.605, 2.811, -5.526], [-0.001, 5.605, -5.495], [-0.004, -0.003, -5.512], [1.618, 2.81, -5.519], [3.235, 5.621, -5.507], [-6.479, 3.742, -4.927], [3.24, 3.745, -4.927], [-3.236, 3.742, -4.936], [-1.625, 6.544, -4.918], [-1.618, 0.944, -4.922], [0.005, 3.738, -4.91], [1.616, 6.556, -4.917], [-6.478, 3.74, -2.929], [3.239, 3.74, -2.929], [-3.239, 3.74, -2.929], [-1.619, 6.545, -2.929], [-1.619, 0.935, -2.929], [0.0, 3.74, -2.929], [1.619, 6.545, -2.929], [-4.858, 2.805, -2.296], [-3.239, 5.61, -2.296], [-1.619, 2.805, -2.296], [0.0, 5.61, -2.296], [0.0, 0.0, -2.296], [1.619, 2.805, -2.296], [3.239, 5.61, -2.296], [-4.858, 2.805, -0.316], [-3.239, 5.61, -0.316], [-1.619, 2.805, -0.316], [0.0, 5.61, -0.316], [0.0, 0.0, -0.316], [1.619, 2.805, -0.316], [3.239, 5.61, -0.316], [-6.478, 3.74, 0.316], [3.239, 3.74, 0.316], [-3.239, 3.74, 0.316], [-1.619, 6.545, 0.316], [-1.619, 0.935, 0.316], [0.0, 3.74, 0.316], [1.619, 6.545, 0.316], [-6.478, 3.74, 2.296], [3.239, 3.74, 2.296], [-3.239, 3.74, 2.296], [-1.619, 6.545, 2.296], [-1.619, 0.935, 2.296], [0.0, 3.74, 2.296], [1.619, 6.545, 2.296], [-4.858, 2.805, 2.929], [-3.239, 5.61, 2.929], [-1.619, 2.805, 2.929], [0.0, 5.61, 2.929], [0.0, 0.0, 2.929], [1.619, 2.805, 2.929], [3.239, 5.61, 2.929], [-4.866, 2.792, 4.894], [-3.246, 5.61, 4.903], [-1.619, 2.799, 4.91], [-0.002, 5.616, 4.899], [0.006, -0.0, 4.902], [1.626, 2.797, 4.911], [3.228, 5.6, 4.912], [-6.47, 3.729, 5.554], [3.24, 3.734, 5.551], [-3.254, 3.734, 5.519], [-1.624, 6.544, 5.536], [-1.619, 0.922, 5.516], [0.004, 3.747, 5.512], [1.611, 6.547, 5.56], [0.012, 3.771, 7.48], [-6.449, 3.725, 7.528], [-3.274, 3.714, 7.48], [1.601, 6.547, 7.535], [-1.619, 0.897, 7.49], [-1.637, 6.549, 7.502], [3.242, 3.725, 7.541], [1.599, 2.79, 8.107], [-0.028, 5.635, 8.181], [-1.623, 2.802, 8.004], [-3.22, 5.566, 8.142], [3.22, 5.614, 8.113], [-8.072, 2.803, 8.159], [-4.848, 2.79, 8.275], [1.582, 2.942, 10.089], [-0.184, 5.585, 10.146], [-1.526, 2.74, 9.936], [-3.285, 5.517, 10.112], [3.282, 5.546, 10.108], [-0.009, 0.116, 10.123], [-4.774, 2.732, 10.248], [3.254, 3.697, 10.568], [-1.769, 6.669, 10.839], [-1.663, 0.956, 10.619], [-0.059, 3.746, 10.664], [1.53, 6.418, 10.867], [-6.385, 3.789, 10.846], [-3.109, 3.659, 10.877], [1.96, 1.469, 12.88], [1.292, 5.826, 12.885], [-2.166, 3.079, 12.781], [5.419, 4.304, 12.787], [-1.198, 5.297, 13.99], [2.87, 3.872, 13.87], [-0.385, 1.027, 13.964], [-4.476, 2.502, 14.03], [3.663, 6.211, 15.336], [-0.41, 7.61, 15.462], [-3.637, 4.834, 15.363], [0.386, 3.405, 15.384], [2.801, 3.903, 16.7], [-1.232, 5.261, 16.771], [-0.406, 1.09, 16.751], [-4.432, 2.465, 16.787], [5.228, 4.372, 18.099], [1.199, 5.761, 18.104], [2.022, 1.577, 18.101], [-2.032, 2.956, 18.104], [2.81, 3.917, 19.476], [-1.243, 5.326, 19.474], [-0.425, 1.109, 19.473], [-4.483, 2.518, 19.479], [-3.675, 4.867, 20.841], [0.389, 3.455, 20.841], [-0.432, 7.663, 20.833], [3.62, 6.249, 20.843], [2.809, 3.931, 22.258], [-1.238, 5.335, 22.18], [-0.426, 1.123, 22.193], [-4.482, 2.528, 22.175], [5.214, 4.405, 23.581], [1.19, 5.778, 23.58], [2.017, 1.606, 23.581], [-2.044, 2.987, 23.583], [2.799, 3.939, 25.081], [-1.274, 5.315, 24.866], [-0.422, 1.145, 24.898], [-4.452, 2.495, 24.853]]}, "structure_relaxed_in_r2scan": {"lattice_angstrom": [[6.478, 5.61, 0.0], [-8.097, 2.805, 0.0], [2.942, -1.814, 41.979]], "species": ["Sb", "Sb", "Sb", "Sb", "Pt", "Pt", "Pt", "Pt", "Sb", "Sb", "Sb", "Sb", "Zn", "Zn", "Zn", "Zn", "O", "Zn", "Zn", "O", "O", "Zn", "O", "O", "O", "O", "Zn", "Zn", "Zn", "Zn", "Zn", "Zn", "Zn", "O", "O", "O", "O", "O", "O", "O", "Zn", "Zn", "Zn", "Zn", "Zn", "Zn", "Zn", "O", "O", "O", "O", "O", "O", "O", "Zn", "Zn", "Zn", "Zn", "Zn", "Zn", "Zn", "O", "O", "O", "O", "O", "O", "O", "Zn", "Zn", "Zn", "Zn", "Zn", "Zn", "Zn", "O", "O", "O", "O", "O", "O", "O", "Zn", "Zn", "Zn", "Zn", "Zn", "Zn", "Zn", "O", "O", "O", "O", "O", "O", "O", "Zn", "Zn", "Zn", "Zn", "Zn", "Zn", "Zn", "O", "O", "O", "O", "O", "O", "O", "Zn", "Zn", "Zn", "Zn", "Zn", "Zn", "Zn", "O", "O", "O", "O", "O", "O", "O", "Zn", "Zn", "Zn", "Zn", "Zn", "Zn", "Zn", "O", "O", "O", "O", "O", "O", "O", "Sb", "Sb", "Sb", "Sb", "Pt", "Pt", "Pt", "Pt", "Sb", "Sb", "Sb", "Sb", "Pt", "Pt", "Pt", "Pt", "Sb", "Sb", "Sb", "Sb", "Pt", "Pt", "Pt", "Pt", "Sb", "Sb", "Sb", "Sb", "Pt", "Pt", "Pt", "Pt", "Sb", "Sb", "Sb", "Sb", "Pt", "Pt", "Pt", "Pt"], "cartesian_positions_angstrom": [[-1.85, 1.029, -15.763], [-2.54, 5.221, -15.67], [1.443, 3.848, -15.704], [-5.911, 2.416, -15.695], [0.504, 1.515, -14.475], [3.844, 4.258, -14.43], [-3.577, 2.856, -14.397], [-0.224, 5.651, -14.043], [-1.883, 7.654, -13.275], [-1.164, 3.245, -13.279], [2.31, 6.105, -13.24], [-5.194, 4.788, -13.229], [-1.684, 8.368, -10.75], [3.181, 5.694, -10.762], [-1.557, 2.808, -10.741], [1.687, 2.778, -10.79], [-1.65, 0.948, -10.094], [-0.001, 5.601, -11.033], [-4.893, 2.854, -10.604], [-6.559, 3.727, -10.1], [3.244, 3.82, -10.1], [-3.266, 5.618, -10.504], [0.109, 3.783, -10.178], [-3.227, 3.723, -10.107], [-1.579, 6.453, -10.124], [1.501, 6.595, -10.112], [-1.628, 0.94, -8.113], [0.029, 3.769, -8.194], [-6.511, 3.75, -8.105], [3.22, 3.779, -8.097], [-1.584, 6.53, -8.133], [-3.227, 3.726, -8.083], [1.577, 6.548, -8.136], [-3.244, 5.621, -7.54], [-4.871, 2.818, -7.519], [-0.0, 5.596, -7.478], [-1.583, 2.823, -7.528], [-0.017, -0.019, -7.508], [1.617, 2.814, -7.512], [3.213, 5.646, -7.502], [-4.862, 2.81, -5.527], [-3.241, 5.616, -5.54], [-1.608, 2.813, -5.537], [-0.002, 5.607, -5.507], [-0.006, -0.003, -5.522], [1.616, 2.81, -5.527], [3.232, 5.623, -5.518], [-6.482, 3.743, -4.914], [3.239, 3.746, -4.917], [-3.235, 3.744, -4.923], [-1.626, 6.544, -4.909], [-1.621, 0.944, -4.914], [0.003, 3.739, -4.902], [1.614, 6.555, -4.905], [-6.478, 3.74, -2.929], [3.239, 3.74, -2.929], [-3.239, 3.74, -2.929], [-1.619, 6.545, -2.929], [-1.619, 0.935, -2.929], [0.0, 3.74, -2.929], [1.619, 6.545, -2.929], [-4.858, 2.805, -2.296], [-3.239, 5.61, -2.296], [-1.619, 2.805, -2.296], [0.0, 5.61, -2.296], [0.0, 0.0, -2.296], [1.619, 2.805, -2.296], [3.239, 5.61, -2.296], [-4.858, 2.805, -0.316], [-3.239, 5.61, -0.316], [-1.619, 2.805, -0.316], [0.0, 5.61, -0.316], [0.0, 0.0, -0.316], [1.619, 2.805, -0.316], [3.239, 5.61, -0.316], [-6.478, 3.74, 0.316], [3.239, 3.74, 0.316], [-3.239, 3.74, 0.316], [-1.619, 6.545, 0.316], [-1.619, 0.935, 0.316], [0.0, 3.74, 0.316], [1.619, 6.545, 0.316], [-6.478, 3.74, 2.296], [3.239, 3.74, 2.296], [-3.239, 3.74, 2.296], [-1.619, 6.545, 2.296], [-1.619, 0.935, 2.296], [0.0, 3.74, 2.296], [1.619, 6.545, 2.296], [-4.858, 2.805, 2.929], [-3.239, 5.61, 2.929], [-1.619, 2.805, 2.929], [0.0, 5.61, 2.929], [0.0, 0.0, 2.929], [1.619, 2.805, 2.929], [3.239, 5.61, 2.929], [-4.87, 2.794, 4.897], [-3.251, 5.612, 4.911], [-1.624, 2.801, 4.918], [-0.007, 5.62, 4.905], [0.001, 0.002, 4.907], [1.622, 2.8, 4.921], [3.223, 5.601, 4.922], [-6.474, 3.729, 5.552], [3.236, 3.736, 5.555], [-3.26, 3.735, 5.517], [-1.629, 6.547, 5.535], [-1.623, 0.923, 5.518], [-0.001, 3.751, 5.51], [1.606, 6.55, 5.56], [-0.002, 3.781, 7.489], [-6.457, 3.722, 7.534], [-3.29, 3.715, 7.486], [1.588, 6.555, 7.544], [-1.628, 0.897, 7.501], [-1.649, 6.559, 7.509], [3.232, 3.728, 7.56], [1.583, 2.788, 8.091], [-0.042, 5.643, 8.183], [-1.636, 2.804, 7.994], [-3.227, 5.566, 8.136], [3.205, 5.619, 8.109], [-8.081, 2.809, 8.171], [-4.86, 2.793, 8.291], [1.554, 2.939, 10.079], [-0.213, 5.599, 10.157], [-1.553, 2.744, 9.93], [-3.297, 5.518, 10.113], [3.254, 5.551, 10.117], [-0.022, 0.136, 10.144], [-4.788, 2.734, 10.277], [3.23, 3.693, 10.512], [-1.798, 6.686, 10.851], [-1.688, 0.96, 10.608], [-0.08, 3.754, 10.633], [1.496, 6.42, 10.882], [-6.398, 3.797, 10.869], [-3.12, 3.664, 10.872], [1.951, 1.486, 12.893], [1.314, 5.855, 12.911], [-2.164, 3.095, 12.794], [5.433, 4.296, 12.813], [-1.141, 5.317, 13.972], [2.893, 3.87, 13.829], [-0.392, 1.018, 13.945], [-4.475, 2.545, 14.002], [3.721, 6.237, 15.381], [-0.349, 7.633, 15.479], [-3.562, 4.838, 15.397], [0.442, 3.42, 15.392], [2.891, 3.906, 16.637], [-1.147, 5.249, 16.76], [-0.348, 1.139, 16.736], [-4.297, 2.464, 16.761], [5.265, 4.379, 18.117], [1.24, 5.763, 18.11], [2.06, 1.579, 18.103], [-1.991, 2.963, 18.139], [2.843, 3.914, 19.408], [-1.226, 5.325, 19.454], [-0.391, 1.102, 19.441], [-4.498, 2.501, 19.448], [-3.705, 4.855, 20.816], [0.372, 3.449, 20.808], [-0.46, 7.652, 20.798], [3.593, 6.237, 20.822], [2.753, 3.908, 22.179], [-1.319, 5.331, 22.143], [-0.5, 1.106, 22.148], [-4.541, 2.512, 22.13], [5.183, 4.384, 23.48], [1.183, 5.777, 23.465], [2.001, 1.58, 23.472], [-2.036, 2.984, 23.468], [2.833, 3.906, 24.977], [-1.15, 5.272, 24.822], [-0.352, 1.176, 24.843], [-4.339, 2.506, 24.801]]}}, {"contact_face": "(10-10)", "contact_strains_percent": [3.4, 1.5], "area_angstrom2": 72.7, "formula": "O72Pt24Sb24Zn72", "electron_barrier_eV": 0.59, "hole_barrier_eV": 1.91, "interface_energy_J_per_m2": 1.3, "rough_electron_barrier_at_the_opposite_face_eV": -0.07, "k_mesh": [6, 2, 1], "largest_force_eV_per_angstrom": 0.083, "relaxation_settled": true, "thickest_mixed_layer_angstrom": 0.0, "contact_atoms": 48, "contact_atoms_over_3.6_angstrom_from_the_semiconductors": 31, "structure_from_the_learned_potential": {"lattice_angstrom": [[4.858, 2.805, 0.0], [-6.478, 11.219, 0.0], [1.395, -3.605, 37.923]], "species": ["Sb", "Sb", "Sb", "Pt", "Pt", "Pt", "Pt", "Pt", "Pt", "Sb", "Sb", "Sb", "Zn", "Zn", "Zn", "O", "Zn", "Zn", "O", "O", "O", "O", "O", "Zn", "Zn", "Zn", "O", "O", "Zn", "Zn", "Zn", "Zn", "Zn", "Zn", "Zn", "O", "O", "O", "O", "O", "O", "O", "O", "Zn", "Zn", "Zn", "Zn", "Zn", "Zn", "Zn", "Zn", "Zn", "O", "O", "O", "O", "O", "O", "O", "O", "Zn", "Zn", "Zn", "Zn", "Zn", "Zn", "Zn", "Zn", "O", "O", "O", "O", "O", "O", "O", "O", "Zn", "Zn", "Zn", "Zn", "Zn", "Zn", "Zn", "Zn", "O", "O", "O", "O", "O", "O", "O", "O", "Zn", "Zn", "Zn", "Zn", "Zn", "Zn", "Zn", "Zn", "O", "O", "O", "O", "O", "O", "O", "O", "Zn", "Zn", "Zn", "Zn", "Zn", "Zn", "Zn", "Zn", "O", "O", "O", "O", "O", "O", "O", "O", "Zn", "Zn", "Zn", "Zn", "Zn", "Zn", "Zn", "Zn", "O", "O", "O", "O", "O", "O", "O", "O", "Zn", "Zn", "Zn", "Zn", "Zn", "Zn", "Zn", "Zn", "O", "O", "O", "O", "O", "O", "O", "O", "Sb", "Sb", "Sb", "Pt", "Pt", "Pt", "Pt", "Pt", "Pt", "Sb", "Sb", "Sb", "Sb", "Sb", "Sb", "Pt", "Pt", "Pt", "Pt", "Pt", "Pt", "Sb", "Sb", "Sb", "Sb", "Sb", "Sb", "Pt", "Pt", "Pt", "Pt", "Pt", "Pt", "Sb", "Sb", "Sb"], "cartesian_positions_angstrom": [[0.39, 2.126, -14.814], [-1.812, 5.823, -14.886], [-3.99, 9.596, -14.896], [-1.441, 13.637, -13.675], [-3.799, 12.046, -13.789], [2.968, 6.024, -13.675], [0.417, 4.765, -13.783], [-1.677, 8.414, -13.792], [0.79, 9.847, -13.985], [2.662, 3.446, -12.868], [0.635, 7.328, -12.886], [-1.466, 10.965, -12.888], [-3.254, 11.252, -10.77], [0.004, 5.589, -10.798], [1.715, 2.872, -10.47], [-0.094, 9.308, -10.114], [-1.566, 2.855, -10.905], [-6.413, 11.26, -10.911], [-4.837, 12.177, -10.121], [0.017, 3.762, -10.123], [3.4, 3.842, -10.023], [-1.673, 12.264, -10.054], [1.668, 6.453, -10.06], [-0.074, 11.21, -10.59], [1.564, 8.368, -10.582], [-1.698, 8.381, -11.007], [-3.276, 9.342, -10.2], [-1.655, 6.532, -10.204], [1.625, 0.926, -8.105], [-0.012, 3.76, -8.108], [3.304, 3.783, -8.058], [-1.638, 12.194, -8.081], [1.635, 6.515, -8.086], [-3.238, 9.348, -8.171], [-1.624, 6.555, -8.175], [-0.004, 11.22, -7.554], [1.613, 8.419, -7.555], [-1.652, 8.402, -7.524], [0.032, 0.017, -7.452], [-1.597, 2.834, -7.454], [1.641, 2.826, -7.558], [-0.021, 5.629, -7.522], [-3.237, 11.202, -7.524], [-0.041, 9.334, -8.112], [0.002, 11.216, -5.547], [-3.237, 11.211, -5.526], [1.614, 8.422, -5.551], [-1.631, 8.411, -5.528], [3.243, 5.625, -5.477], [-0.009, 5.62, -5.525], [0.013, 0.002, -5.474], [1.626, 2.812, -5.546], [-1.615, 12.145, -4.916], [1.636, 0.952, -4.914], [-0.007, 9.348, -4.929], [-3.246, 9.346, -4.917], [1.61, 6.559, -4.917], [-1.631, 6.544, -4.917], [3.239, 3.744, -4.911], [0.018, 3.752, -4.914], [-1.619, 12.154, -2.929], [1.619, 0.935, -2.929], [0.0, 9.35, -2.929], [-3.239, 9.35, -2.929], [1.619, 6.545, -2.929], [-1.619, 6.545, -2.929], [3.239, 3.74, -2.929], [0.0, 3.74, -2.929], [0.0, 11.219, -2.296], [-3.239, 11.219, -2.296], [1.619, 8.415, -2.296], [-1.619, 8.415, -2.296], [3.239, 5.61, -2.296], [0.0, 5.61, -2.296], [0.0, 0.0, -2.296], [1.619, 2.805, -2.296], [0.0, 11.219, -0.316], [-3.239, 11.219, -0.316], [1.619, 8.415, -0.316], [-1.619, 8.415, -0.316], [3.239, 5.61, -0.316], [0.0, 5.61, -0.316], [0.0, 0.0, -0.316], [1.619, 2.805, -0.316], [-1.619, 12.154, 0.316], [1.619, 0.935, 0.316], [0.0, 9.35, 0.316], [-3.239, 9.35, 0.316], [1.619, 6.545, 0.316], [-1.619, 6.545, 0.316], [3.239, 3.74, 0.316], [0.0, 3.74, 0.316], [-1.619, 12.154, 2.296], [1.619, 0.935, 2.296], [0.0, 9.35, 2.296], [-3.239, 9.35, 2.296], [1.619, 6.545, 2.296], [-1.619, 6.545, 2.296], [3.239, 3.74, 2.296], [0.0, 3.74, 2.296], [0.0, 11.219, 2.929], [-3.239, 11.219, 2.929], [1.619, 8.415, 2.929], [-1.619, 8.415, 2.929], [3.239, 5.61, 2.929], [0.0, 5.61, 2.929], [0.0, 0.0, 2.929], [1.619, 2.805, 2.929], [-0.002, 11.223, 4.908], [-3.266, 11.21, 4.896], [1.653, 8.43, 4.898], [-1.612, 8.407, 4.898], [3.244, 5.601, 4.908], [0.001, 5.615, 4.898], [-0.008, -0.008, 4.909], [1.601, 2.78, 4.896], [-1.642, 12.138, 5.519], [1.607, 0.925, 5.577], [0.015, 9.342, 5.512], [-3.227, 9.344, 5.54], [1.623, 6.557, 5.512], [-1.598, 6.554, 5.591], [3.216, 3.724, 5.519], [0.004, 3.749, 5.541], [0.03, 3.77, 7.508], [-3.191, 9.349, 7.507], [-4.898, 12.124, 7.563], [0.037, 9.329, 7.466], [1.627, 6.577, 7.467], [-1.711, 12.103, 7.48], [3.155, 3.675, 7.479], [-1.549, 6.577, 7.575], [0.075, 5.622, 8.218], [-1.566, 8.463, 8.218], [1.659, 8.431, 8.144], [-1.612, 2.786, 8.003], [-4.864, 8.42, 8.001], [-1.684, 13.98, 8.082], [1.56, 2.768, 8.247], [-3.295, 11.176, 8.246], [0.15, 5.698, 10.22], [-1.458, 8.483, 10.221], [-1.877, 13.864, 10.025], [-0.128, 11.293, 9.904], [3.251, 5.444, 9.906], [1.493, 2.802, 10.274], [-3.295, 11.093, 10.274], [-3.081, 5.691, 10.095], [-1.476, 6.616, 10.697], [1.866, 6.621, 10.808], [0.197, 9.51, 10.808], [3.136, 3.706, 10.671], [-1.691, 12.066, 10.668], [-0.192, 3.8, 10.807], [-3.274, 9.136, 10.808], [-5.04, 12.039, 10.765], [-1.613, 4.013, 12.493], [-3.805, 7.809, 12.494], [0.872, 0.497, 12.749], [-3.914, 5.218, 13.781], [-5.876, 9.068, 13.616], [-1.559, 1.589, 13.615], [-1.483, 6.62, 13.509], [-3.457, 10.551, 13.802], [0.939, 2.94, 13.797], [0.861, 5.488, 14.666], [-1.288, 9.218, 14.674], [-3.231, 13.086, 14.75], [-2.55, 6.004, 15.94], [-4.745, 9.703, 16.011], [-0.44, 2.244, 16.008], [-2.444, 8.543, 17.1], [-4.574, 12.298, 17.082], [-0.297, 4.823, 17.095], [-4.883, 7.148, 17.08], [-0.531, -0.311, 17.179], [-2.733, 3.419, 17.06], [-0.133, 7.402, 18.224], [-2.307, 11.119, 18.266], [2.002, 3.65, 18.237], [-3.666, 7.86, 19.482], [-5.772, 11.601, 19.511], [-1.516, 4.107, 19.466], [-3.5, 10.436, 20.654], [0.808, 2.922, 20.616], [-1.38, 6.696, 20.599], [-5.921, 9.032, 20.654], [-1.634, 1.554, 20.617], [-3.803, 5.292, 20.612], [-1.213, 9.262, 21.771], [3.132, 1.803, 21.776], [0.883, 5.494, 21.686]]}, "structure_relaxed_in_r2scan": {"lattice_angstrom": [[4.858, 2.805, 0.0], [-6.478, 11.219, 0.0], [1.395, -3.629, 37.807]], "species": ["Sb", "Sb", "Sb", "Pt", "Pt", "Pt", "Pt", "Pt", "Pt", "Sb", "Sb", "Sb", "Zn", "Zn", "Zn", "O", "Zn", "Zn", "O", "O", "O", "O", "O", "Zn", "Zn", "Zn", "O", "O", "Zn", "Zn", "Zn", "Zn", "Zn", "Zn", "Zn", "O", "O", "O", "O", "O", "O", "O", "O", "Zn", "Zn", "Zn", "Zn", "Zn", "Zn", "Zn", "Zn", "Zn", "O", "O", "O", "O", "O", "O", "O", "O", "Zn", "Zn", "Zn", "Zn", "Zn", "Zn", "Zn", "Zn", "O", "O", "O", "O", "O", "O", "O", "O", "Zn", "Zn", "Zn", "Zn", "Zn", "Zn", "Zn", "Zn", "O", "O", "O", "O", "O", "O", "O", "O", "Zn", "Zn", "Zn", "Zn", "Zn", "Zn", "Zn", "Zn", "O", "O", "O", "O", "O", "O", "O", "O", "Zn", "Zn", "Zn", "Zn", "Zn", "Zn", "Zn", "Zn", "O", "O", "O", "O", "O", "O", "O", "O", "Zn", "Zn", "Zn", "Zn", "Zn", "Zn", "Zn", "Zn", "O", "O", "O", "O", "O", "O", "O", "O", "Zn", "Zn", "Zn", "Zn", "Zn", "Zn", "Zn", "Zn", "O", "O", "O", "O", "O", "O", "O", "O", "Sb", "Sb", "Sb", "Pt", "Pt", "Pt", "Pt", "Pt", "Pt", "Sb", "Sb", "Sb", "Sb", "Sb", "Sb", "Pt", "Pt", "Pt", "Pt", "Pt", "Pt", "Sb", "Sb", "Sb", "Sb", "Sb", "Sb", "Pt", "Pt", "Pt", "Pt", "Pt", "Pt", "Sb", "Sb", "Sb"], "cartesian_positions_angstrom": [[0.432, 2.186, -14.775], [-1.839, 5.822, -14.874], [-3.986, 9.621, -14.898], [-1.432, 13.718, -13.706], [-3.763, 12.029, -13.824], [3.024, 6.021, -13.69], [0.393, 4.858, -13.778], [-1.71, 8.434, -13.802], [0.793, 9.873, -14.053], [2.697, 3.488, -12.892], [0.62, 7.389, -12.922], [-1.454, 10.982, -12.929], [-3.249, 11.238, -10.802], [0.002, 5.559, -10.867], [1.703, 2.848, -10.524], [-0.081, 9.308, -10.103], [-1.58, 2.821, -10.911], [-6.436, 11.253, -10.927], [-4.841, 12.152, -10.132], [0.005, 3.741, -10.132], [3.376, 3.811, -10.009], [-1.669, 12.25, -10.063], [1.651, 6.438, -10.08], [-0.066, 11.204, -10.608], [1.573, 8.358, -10.615], [-1.674, 8.38, -11.032], [-3.264, 9.328, -10.2], [-1.644, 6.52, -10.212], [1.617, 0.914, -8.136], [-0.02, 3.749, -8.139], [3.293, 3.77, -8.068], [-1.642, 12.189, -8.104], [1.628, 6.502, -8.121], [-3.234, 9.338, -8.194], [-1.621, 6.547, -8.208], [-0.005, 11.216, -7.542], [1.616, 8.406, -7.551], [-1.651, 8.39, -7.515], [0.028, 0.006, -7.44], [-1.605, 2.827, -7.448], [1.628, 2.81, -7.543], [-0.025, 5.616, -7.515], [-3.241, 11.194, -7.518], [-0.039, 9.326, -8.126], [0.004, 11.214, -5.556], [-3.237, 11.208, -5.538], [1.618, 8.417, -5.564], [-1.629, 8.406, -5.537], [3.242, 5.623, -5.486], [-0.009, 5.617, -5.538], [0.013, -0.001, -5.479], [1.622, 2.808, -5.554], [-1.615, 12.14, -4.905], [1.638, 0.947, -4.902], [-0.004, 9.344, -4.919], [-3.245, 9.343, -4.906], [1.608, 6.556, -4.905], [-1.63, 6.54, -4.906], [3.236, 3.74, -4.9], [0.017, 3.748, -4.902], [-1.619, 12.154, -2.929], [1.619, 0.935, -2.929], [0.0, 9.35, -2.929], [-3.239, 9.35, -2.929], [1.619, 6.545, -2.929], [-1.619, 6.545, -2.929], [3.239, 3.74, -2.929], [0.0, 3.74, -2.929], [0.0, 11.219, -2.296], [-3.239, 11.219, -2.296], [1.619, 8.415, -2.296], [-1.619, 8.415, -2.296], [3.239, 5.61, -2.296], [0.0, 5.61, -2.296], [0.0, 0.0, -2.296], [1.619, 2.805, -2.296], [0.0, 11.219, -0.316], [-3.239, 11.219, -0.316], [1.619, 8.415, -0.316], [-1.619, 8.415, -0.316], [3.239, 5.61, -0.316], [0.0, 5.61, -0.316], [0.0, 0.0, -0.316], [1.619, 2.805, -0.316], [-1.619, 12.154, 0.316], [1.619, 0.935, 0.316], [0.0, 9.35, 0.316], [-3.239, 9.35, 0.316], [1.619, 6.545, 0.316], [-1.619, 6.545, 0.316], [3.239, 3.74, 0.316], [0.0, 3.74, 0.316], [-1.619, 12.154, 2.296], [1.619, 0.935, 2.296], [0.0, 9.35, 2.296], [-3.239, 9.35, 2.296], [1.619, 6.545, 2.296], [-1.619, 6.545, 2.296], [3.239, 3.74, 2.296], [0.0, 3.74, 2.296], [0.0, 11.219, 2.929], [-3.239, 11.219, 2.929], [1.619, 8.415, 2.929], [-1.619, 8.415, 2.929], [3.239, 5.61, 2.929], [0.0, 5.61, 2.929], [0.0, 0.0, 2.929], [1.619, 2.805, 2.929], [0.002, 11.229, 4.92], [-3.259, 11.216, 4.904], [1.661, 8.437, 4.909], [-1.606, 8.408, 4.907], [3.25, 5.603, 4.92], [0.003, 5.621, 4.907], [-0.004, -0.005, 4.924], [1.607, 2.785, 4.904], [-1.638, 12.141, 5.518], [1.614, 0.93, 5.564], [0.02, 9.344, 5.499], [-3.22, 9.348, 5.528], [1.627, 6.561, 5.499], [-1.593, 6.558, 5.594], [3.219, 3.727, 5.517], [0.01, 3.754, 5.529], [0.036, 3.775, 7.511], [-3.186, 9.357, 7.51], [-4.887, 12.134, 7.569], [0.04, 9.335, 7.467], [1.63, 6.581, 7.467], [-1.705, 12.106, 7.501], [3.156, 3.682, 7.499], [-1.541, 6.586, 7.604], [0.084, 5.623, 8.207], [-1.561, 8.475, 8.208], [1.66, 8.434, 8.125], [-1.608, 2.798, 7.983], [-4.854, 8.421, 7.983], [-1.674, 13.99, 8.057], [1.56, 2.772, 8.239], [-3.294, 11.178, 8.236], [0.157, 5.702, 10.232], [-1.458, 8.497, 10.235], [-1.85, 13.888, 10.012], [-0.088, 11.313, 9.9], [3.277, 5.475, 9.897], [1.507, 2.819, 10.3], [-3.275, 11.105, 10.295], [-3.08, 5.695, 10.086], [-1.473, 6.624, 10.633], [1.876, 6.627, 10.8], [0.206, 9.521, 10.802], [3.154, 3.726, 10.612], [-1.668, 12.082, 10.601], [-0.186, 3.81, 10.81], [-3.265, 9.146, 10.811], [-5.006, 12.061, 10.775], [-1.643, 4.03, 12.492], [-3.808, 7.762, 12.498], [0.831, 0.458, 12.73], [-3.888, 5.219, 13.83], [-5.845, 8.993, 13.676], [-1.629, 1.64, 13.648], [-1.49, 6.626, 13.539], [-3.513, 10.564, 13.83], [0.903, 2.85, 13.854], [0.825, 5.454, 14.591], [-1.311, 9.199, 14.61], [-3.236, 13.081, 14.706], [-2.53, 6.021, 15.966], [-4.755, 9.704, 16.044], [-0.494, 2.212, 16.04], [-2.467, 8.593, 17.106], [-4.547, 12.286, 17.04], [-0.296, 4.794, 17.09], [-4.871, 7.102, 17.031], [-0.538, -0.3, 17.214], [-2.782, 3.435, 16.981], [-0.134, 7.397, 18.158], [-2.274, 11.134, 18.216], [1.955, 3.62, 18.178], [-3.687, 7.858, 19.447], [-5.737, 11.61, 19.489], [-1.545, 4.082, 19.412], [-3.461, 10.44, 20.564], [0.79, 2.897, 20.583], [-1.405, 6.716, 20.502], [-5.899, 9.064, 20.624], [-1.655, 1.532, 20.491], [-3.794, 5.263, 20.52], [-1.196, 9.258, 21.666], [3.136, 1.816, 21.687], [0.856, 5.482, 21.569]]}}], "notes_on_the_results": {"notes": ["the search could add or remove atoms at the chemical potentials given, as if from a reservoir, and the interface energy includes what that gained; had the two crystals been their only source, with pure elements left over, the same cells would give 1.29 J/m², or less if those elements reacted in turn"]}, "run_times": ["structure search with the learned potential PET-MAD, 2 runs (178 to 192 atoms): 656 to 730 s each on 16 vCPUs (AMD EPYC).", "r²SCAN relaxation in our DFT code, 2 runs (178 to 192 atoms): 206 to 279 s each on 16 vCPUs (AMD EPYC).", "r²SCAN single point in our DFT code (178 atoms): 2,081 s on 16 vCPUs (Intel Xeon).", "r²SCAN single point in our DFT code (192 atoms): 192 s on 16 vCPUs (AMD EPYC)."]}